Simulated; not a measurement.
{"formula": "FeCr2O4", "space_group": "I4_1/amd", "property": "refractive index and optical absorption", "method": {"name": "r²SCAN+U by independent particles, moved to HSE06's gap, without excitons, local fields, phonons or spin–orbit coupling", "program": "dft", "known_error": "We have no test on magnets, and in our tests on 54 other crystals with direct gaps over 1.2 eV, it missed the refractive index measured below the gap by 3% on average."}, "notes": ["In a magnet one shift for all transitions is crude, and those within an ion's own shell, which colour many such crystals, are missing.", "The onsets share the error of HSE06's gap. In our tests on 44 magnetic insulators of 3d metals, HSE06 missed the measured gap, mostly an edge of absorption, by 0.7 eV on average, and was usually too wide.", "Coordinates of k are in the reciprocal axes of the conventional cell.", "The remaining notes are on the crystal's structure and ground state.", "In our tests on oxides, the gap in r²SCAN with a U missed measured ones by 0.5 eV on average, and was about as often too wide as too narrow.", "r²SCAN+U can choose the wrong magnetic order, or give one to a crystal that really has none.", "With a U, an order of the d orbitals can distort a crystal far more than it really does."], "caution": "The crystal's structure or ground state is in some doubt; see the notes after the results.", "values": {"refractive_index_at_long_wavelengths": 2.18, "electronic_permittivity": 4.77, "refractive_index_at_589_nm": 2.29, "refractive_index_at_589_nm_by_polarisation": {"across c": 2.33, "along c": 2.21}, "birefringence_at_long_wavelengths": 0.069, "birefringence_at_589_nm": 0.121, "abbe_number": null, "onset_of_direct_absorption_at_1_per_μm_eV": 2.74, "onset_above_band_gap_eV": 0.01, "onset_of_direct_absorption_at_10_per_μm_eV": 3.27, "direct_absorption_at_589_nm_per_μm": 0, "efficiency_of_an_ideal_solar_cell_0.5_μm_thick_by_direct_absorption_percent": 8.0}, "measured": ["Measured on FeCr2O4 (chromite, Fd-3m): refractive index 2.16 (at 589 nm).", "Measured on FeCr2O4 (chromite, Fd-3m): refractive index 2.1 (at 671 nm, natural mineral).", "Measured on FeCr2O4 (chromite, Fd-3m): refractive index 2.07 (at 589 nm).", "Measured on FeCr2O4 (chromite, Fd-3m): refractive index 2.1 (at 589 nm).", "Measured on FeCr2O4 (spinel, Fd-3m): refractive index 2.12 (at 589 nm)."], "structure": {"origin_choice": 2, "cell": {"a": 5.895, "c": 8.522}, "sites": [["Fe", "4a", 0, 0.75, 0.125], ["Cr", "8d", 0, 0, 0.5], ["O", "16h", 0, 0.0228, 0.2658]], "relaxed_in": "r²SCAN+U (U = 2.5 eV on Fe and 1 eV on Cr)", "starting_structure": "a measured one from the Crystallography Open Database"}, "ground_state": {"method": "r²SCAN+U", "program": "dft", "energy_above_hull_meV_per_atom": 0, "magnetic_order": "ferrimagnetic"}, "notes_on_the_results": {"notes": ["Every transition is moved up by 0.75 eV, which makes the least direct gap 2.73 eV, as in HSE06. That is also its band gap, to within 0.02 eV.", "The transition across r²SCAN+U's least direct gap, at a point near k = (0.48, 0.46, 0.02), is weak: its Kane energy 2|p|²/m is 0.42 eV, as a mean over polarisations (0.63 across c and 0.00 along c). The first transition at that point whose mean Kane energy is 1 eV or more lies 2.99 eV higher.", "Some polarisation reaches 1 per μm at 2.73 eV, and at 3.54 eV all of them do, a spread of 0.81 eV. By axis, it is first reached at 2.73 eV across c and 3.54 eV along c.", "Up to 10 eV, the mean ε₂, smoothed, has peaks of 1.4 at 3.4 eV, 6.9 at 7.4 eV and 5.5 at 8.5 eV.", "The mean index rises by 0.1210 from 656 to 486 nm, for an Abbe number of 10.7, which doesn't count, since the crystal absorbs at or near those wavelengths.", "Sunlight (AM1.5G) offers 3.8 mA/cm² above the band gap of 2.72 eV, of which a film 500 nm thick on a mirror, with no reflection at its front, absorbs 3.6. With only the radiative loss of a perfect absorber with that gap, a film's efficiency would be 8.0%.", "The remaining notes are on the crystal's structure and ground state.", "The crystal's relaxation began in space group Fd-3m with 14 atoms in the primitive cell, and didn't keep that symmetry.", "Learned potentials relaxed some other structures of this formula and put them higher, and DFT didn't calculate them, so one may still be lower.", "The lowest calculated mixture of competing phases rests on the fitted energy of Fe, with which that metal's compounds are usually off by 0.1 eV for each of its atoms, and seldom by over 0.3. Alloys and other metal-rich compounds of Fe are left out in r²SCAN+U, and one of them might lower the mixture."]}, "run_times": {"this_property": ["HSE06 single point with band energies (14 atoms, 75 k-points, bands at 6 k-points, spin-polarised): 2.6 min on 16 vCPUs (AMD EPYC).", "r²SCAN+U single point with independent-particle optics, 2 runs (14 atoms, 245 k-points, spin-polarised): 66 s (1 k-point for the optics, 50 empty bands) and 13 min (66 empty bands) on 4 vCPUs (Intel Xeon).", "Together these used 98 vCPU-minutes."]}}